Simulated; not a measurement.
{"formula": "La21Fe8C12Bi7", "space_group": "Fm-3m", "property": "a calculation that gave no result", "of": {"calculation": "magnetocrystalline anisotropy", "settings": {"functional": "r2SCAN", "self-consistent": false}}, "method": {"name": "magnetocrystalline anisotropy, for the crystal as relaxed in r²SCAN", "program": "dft"}, "notes": ["The remaining notes are on the crystal's structure and ground state.", "r²SCAN can give a metal moments that are too large, or that the real one lacks, and can choose the wrong order."], "caution": "The crystal's structure or ground state is in some doubt; see the notes after the results.", "structure": {"cell": {"a": 16.647}, "sites": [["La", "4a", 0, 0, 0], ["La", "32f", 0.1389, 0.1389, 0.1389], ["La", "48i", 0.5, 0.1716, 0.1716], ["Fe", "32f", 0.3052, 0.3052, 0.3052], ["C", "48g", 0.1068, 0.25, 0.25], ["Bi", "4b", 0.5, 0.5, 0.5], ["Bi", "24e", 0.207, 0, 0]], "relaxed_in": "r²SCAN", "starting_structure": "a measured one from the Crystallography Open Database"}, "ground_state": {"method": "r²SCAN", "program": "dft", "energy_above_hull_meV_per_atom": 0, "magnetic_order": "antiferromagnetic"}, "notes_on_the_results": {"notes": ["The anisotropy is not settled, since the spins' response to spin–orbit coupling comes out unstable. An unstable response may be the method's fault, or the calculated collinear order may be no minimum.", "The remaining notes are on the crystal's structure and ground state.", "In its magnetic order, a distortion shifts atoms by up to 0.02 Å, which is averaged out in the structure that is given."]}, "run_times": {"this_calculation": ["r²SCAN single point with force-theorem magnetic anisotropy, stopped by an error, 3 runs (96 atoms, 32 k-points, spin-polarised): 32 min to 1.7 h each on 32 vCPUs, summing to 2.9 h."]}}